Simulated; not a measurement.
{"formula": "MnRh2Se4", "space_group": "Fd-3m", "property": "refractive index and optical absorption", "method": {"name": "r²SCAN by independent particles, moved to HSE06's gap, without excitons, local fields, phonons or spin–orbit coupling", "program": "dft", "known_error": "We have no test on magnets, and in our tests on 54 other crystals with direct gaps over 1.2 eV, it missed the refractive index measured below the gap by 3% on average."}, "notes": ["The onsets share the error of HSE06's gap. In our tests on 44 magnetic insulators of 3d metals, HSE06 missed the measured gap, mostly an edge of absorption, by 0.7 eV on average, and was usually too wide.", "The remaining notes are on the crystal's structure and ground state.", "r²SCAN can choose the wrong magnetic order, or give one to a crystal that really has none."], "caution": "Some of these results are doubtful; see the notes after them.", "values": {"refractive_index_at_long_wavelengths": 3.57, "electronic_permittivity": 12.7, "refractive_index_at_589_nm": 4.22, "abbe_number": null, "onset_of_direct_absorption_at_1_per_μm_eV": 1.53, "onset_above_band_gap_eV": 0.08, "onset_of_direct_absorption_at_10_per_μm_eV": 1.77, "direct_absorption_at_589_nm_per_μm": 23, "efficiency_of_an_ideal_solar_cell_0.5_μm_thick_by_direct_absorption_percent": 29.5}, "structure": {"origin_choice": 2, "cell": {"a": 10.517}, "sites": [["Mn", "8a", 0.125, 0.125, 0.125], ["Rh", "16d", 0.5, 0.5, 0.5], ["Se", "32e", 0.2632, 0.2632, 0.2632]], "relaxed_in": "r²SCAN", "starting_structure": "a calculated one from the Alexandria database"}, "ground_state": {"method": "r²SCAN", "program": "dft", "energy_above_hull_meV_per_atom": 0, "magnetic_order": "antiferromagnetic"}, "notes_on_the_results": {"notes": ["Every transition is moved up by 0.80 eV, which makes the least direct gap 1.53 eV, as in HSE06. The band gap in HSE06 is 1.45 eV, and without phonons nothing is absorbed between the two.", "The transition across r²SCAN's least direct gap, at X, is weak: its Kane energy 2|p|²/m is 0.91 eV, as a mean over polarisations. That is summed over the 2 transitions within about 0.03 eV of the lowest. The first transition at that point whose mean Kane energy is 1 eV or more lies 0.87 eV higher.", "Up to 9 eV, the mean ε₂, smoothed, has peaks of 18 at 3.0 eV and 11 at 5.1 eV.", "Light of 589 nm lies above the direct gap, so the index there is the real part of a complex one, which we haven't tested and which can change fast with the wavelength. The index doesn't rise from 656 nm to 486, where it is 4.60 and 4.41, so it has no Abbe number.", "Sunlight (AM1.5G) offers 30.7 mA/cm² above the band gap of 1.45 eV, of which a film 500 nm thick on a mirror, with no reflection at its front, absorbs 27.7 by direct transitions. With only the radiative loss of a perfect absorber with that gap, a film's efficiency would be 29.5%. That is as uncertain as the absorption near the edge.", "The shift exceeds the gap that it corrects, so the strength of the absorption near the edge is uncertain. Where that absorption is strong, the index is uncertain too, even at long wavelengths. In a magnet one shift for all transitions is crude, and those within an ion's own shell, which colour many such crystals, are missing.", "The remaining notes are on the crystal's structure and ground state.", "Without a U, the gap in r²SCAN of a compound with moments on an open d shell can be several times too narrow."]}, "run_times": {"this_property": ["HSE06 single point with band energies (14 atoms, 3×3×3 k-mesh, bands at 3 k-points, spin-polarised): 85 s on 16 vCPUs (AMD EPYC).", "r²SCAN single point with independent-particle optics, 2 runs (14 atoms, 5×5×5 k-mesh, spin-polarised): 88 s (1 k-point for the optics, 51 empty bands) and 11 min (86 empty bands) on 4 vCPUs (AMD EPYC).", "Together these used 73 vCPU-minutes."]}}